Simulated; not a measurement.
{"formula": "BiSnSbO6", "space_group": "P312", "property": "band gap", "method": {"name": "HSE06, without phonons or spin–orbit coupling, but for the values that name the coupling", "program": "dft", "known_error": "In our tests on 56 compounds of Tl, Pb or Bi, HSE06 without spin–orbit coupling missed the measured gap by 0.5 eV on average, and was usually too wide."}, "notes": ["HSE06's band edges were sought on its k-mesh, at points where the ground state's bands lie at or near their edges, and where its own levels pointed to a narrower gap. So a place that symmetry doesn't fix is usually taken from those bands, and is only rough.", "The change that spin–orbit coupling makes to the gap is from HSE06 made self-consistent with it.", "In our tests on 16 gaps under 4 eV, HSE06 with the coupling was 0.2 eV narrower than measured on average, and it can be 1 eV narrower in an ionic crystal.", "Coordinates of k are in the reciprocal axes of the conventional cell."], "values": {"band_gap_eV": 3.45, "gap_type": "indirect", "valence_top_at": "near k = (0.33, 0.33, 0.17)", "conduction_bottom_at": "A", "least_direct_gap_eV": 3.88, "least_direct_gap_at": "A", "band_gap_with_spin_orbit_eV": 3.02, "least_direct_gap_with_spin_orbit_eV": 3.22}, "measured": ["Measured on BiSnSbO6 (cubic pyrochlore, Fd-3m): band gap 2.83 eV (powder, UV-vis diffuse reflectance)."], "structure": {"cell": {"a": 5.357, "c": 4.965}, "sites": [["Bi", "1a", 0, 0, 0], ["Sn", "1d", "1/3", "2/3", 0.5], ["Sb", "1f", "2/3", "1/3", 0.5], ["O", "6l", 0.3697, 0.01, 0.2791]], "relaxed_in": "r²SCAN", "starting_structure": "a calculated one, made by putting other elements into a structure from the Materials Project or the Crystallography Open Database and relaxing it with the learned potential PET-OMat"}, "ground_state": {"method": "r²SCAN", "program": "dft", "energy_above_hull_meV_per_atom": 30, "band_gap_eV": 2.78, "band_gap_with_spin_orbit_eV": 2.39, "magnetic_order": "none"}, "run_times": {"this_property": ["HSE06 single point with band energies, 2 runs (9 atoms): 10 s (36 k-points, bands at 1 k-point) and 24 s (96 k-points, bands at 2 k-points) on 16 vCPUs (AMD EPYC).", "HSE06+SOC single point with band energies (9 atoms, 36 k-points, bands at 1 k-point): 43 s on 16 vCPUs (AMD EPYC).", "Together these used 21 vCPU-minutes."]}}